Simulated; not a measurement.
{"formula": "CoSbS", "space_group": "Pca2_1", "property": "band gap", "method": {"name": "HSE06, without phonons or spin–orbit coupling, but for the values that name the coupling", "program": "dft", "known_error": "In our tests on eight compounds of Cr, Fe, Co or Ni without moments, HSE06's gap was always wider than the measured one, by 0.5 to 2.3 eV, about as much as it lay above plain r²SCAN's."}, "notes": ["If this gap lies between the filled and the empty d levels of Co, HSE06 may overstate it, since in pyrite it sets such levels over 1 eV farther apart than GW does (Zhang and Jiang, 2021, Front. Chem. 9, 747972).", "HSE06's band edges were sought on its k-mesh, at points where the ground state's bands lie at or near their edges, and where its own levels pointed to a narrower gap. So a place that symmetry doesn't fix is usually taken from those bands, and is only rough.", "The change that spin–orbit coupling makes to the gap is from HSE06 made self-consistent with it.", "Coordinates of k are in the reciprocal axes of the conventional cell."], "caution": "The crystal's structure or ground state is in some doubt; see the notes after the results.", "values": {"band_gap_eV": 1.32, "gap_type": "indirect", "valence_top_at": "near k = (0.3, 0.29, 0)", "conduction_bottom_at": "Γ", "least_direct_gap_eV": 1.52, "least_direct_gap_at": "near k = (0, 0.2, 0)", "band_gap_with_spin_orbit_eV": 1.27, "least_direct_gap_with_spin_orbit_eV": 1.43}, "measured": ["Measured on CoSbS (Pbca): band gap 0.69 eV (thermal gap from high-temperature resistivity, Arrhenius fit of resistivity).", "Measured on CoSbS (Pbca): band gap 0.62 eV (single crystal, 10 K, absorption edge in optical conductivity).", "Measured on CoSbS (Pbca): band gap 0.69 eV (undoped, from high-temperature resistivity, Arrhenius fit of resistivity).", "Measured on CoSbS (Pbca): band gap 0.69 eV (polycrystal, Arrhenius slope of the intrinsic resistivity above 700 K).", "Measured on CoSbS (Pbca): optical gap 0.62 eV (roughly, below 200 K, by extrapolating the optical absorption edge, on a single crystal)."], "structure": {"cell": {"a": 5.845, "b": 5.831, "c": 5.847}, "sites": [["Co", "4a", 0.0148, 0.2261, 0], ["Sb", "4a", 0.1222, 0.6323, 0.1186], ["S", "4a", 0.1236, 0.1214, 0.3722]], "relaxed_in": "r²SCAN", "starting_structure": "a calculated one from the Alexandria database"}, "ground_state": {"method": "r²SCAN", "program": "dft", "energy_above_hull_meV_per_atom": 29, "band_gap_eV": 0.74, "band_gap_with_spin_orbit_eV": 0.7, "magnetic_order": "none"}, "notes_on_the_results": {"notes": ["The remaining notes are on the crystal's structure and ground state.", "The crystal lies 29 meV per atom above another structure of this formula, a measured one (COD 9004094) in space group Pbca."]}, "run_times": {"this_property": ["HSE06 single point with band energies, 2 runs (12 atoms): 14 s (3×3×3 k-mesh, bands at 4 k-points) and 38 s (5×5×5 k-mesh, bands at 15 k-points) on 16 vCPUs.", "HSE06+SOC single point with band energies (12 atoms, 3×3×3 k-mesh, bands at 4 k-points): 90 s on 16 vCPUs (AMD EPYC).", "Together these used 38 vCPU-minutes."]}}